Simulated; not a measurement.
{"formula": "Y2SnSe", "space_group": "I4_1/amd", "property": "plasma frequency and Fermi velocity", "method": {"name": "r²SCAN+rVV10", "program": "The DFT code and BoltzTraP2 26.3.1", "known_error": "In our tests on 28 metals, its plasma frequencies missed the measured ones by 13% in the median and were mostly too high, most of all in the magnets Fe and FeSn, at 1.7 and 2.6 times the measured."}, "notes": ["BoltzTraP2 interpolated the bands from 4641 irreducible k-points. The sums over the Fermi surface are at 300 K, without spin–orbit coupling. The plasma frequency is Drude's, unscreened. All electrons are taken to have one mean free path λ, which isn't calculated. Correlations that make electrons heavier are left out."], "structure": {"origin_choice": 2, "cell": {"a": 6.006, "c": 11.974}, "sites": [["Y", "8e", 0, 0.25, 0.1285], ["Sn", "4a", 0, 0.75, 0.125], ["Se", "4b", 0, 0.25, 0.375]], "relaxed_in": "r²SCAN+rVV10", "starting_structure": "a calculated one from the Alexandria database"}, "values": {"plasma_frequency_eV": 2.12, "rms_fermi_velocity_1e5_m_per_s": 5.28, "resistivity_times_mean_free_path_1e-16_ohm_m2": 60.3, "lowest_plasma_frequency_eV": 2.07, "highest_plasma_frequency_eV": 2.2, "resistivity_times_mean_free_path_along_best_axis_1e-16_ohm_m2": 55.6, "resistivity_times_mean_free_path_along_worst_axis_1e-16_ohm_m2": 63.0}, "ground_state": {"method": "r²SCAN+rVV10", "program": "dft", "energy_above_hull_meV_per_atom": 2, "magnetic_order": "none"}, "notes_on_the_results": {"notes": ["The plasma frequency is 2.07 eV in the ab plane and 2.20 along c, with a root mean square of 2.12. On their own k-mesh, these sums have 0.17 states per eV and atom at the Fermi level.", "The resistivity times λ is 63.0 × 10⁻¹⁶ Ω m² in the ab plane and 55.6 along c, with a harmonic mean of 60.3."]}, "run_times": {"this_property": ["r²SCAN+rVV10 single point with band energies (8 atoms, 200 k-points, bands at 46 k-points): 18 s on 4 vCPUs (AMD EPYC).", "r²SCAN+rVV10 single point with band energies, 11 runs (8 atoms, 200 k-points): from 8 s (bands at 100 k-points) to 57 s (bands at 2,321 k-points) on 16 vCPUs (AMD EPYC), summing to 4.4 min.", "BoltzTraP2, band interpolation and Boltzmann transport, 5 runs (8 atoms): from 4 s (5 bands, 46 irreducible k-points) to 21 s (6 bands, 1,590 irreducible k-points) on 4 vCPUs (AMD EPYC), summing to 40 s.", "BoltzTraP2, band interpolation and Boltzmann transport (8 atoms, 6 bands, 4,641 irreducible k-points): 91 s on 32 vCPUs (Intel Xeon).", "Together these used 2.1 vCPU-hours."]}}